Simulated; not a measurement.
{"formula": "MgGa2SnO6", "space_group": "R3", "property": "dielectric response", "method": {"name": "r²SCAN perturbation theory, at 0 K", "program": "dft", "known_error": "In our tests against measurements, in r²SCAN, electronic permittivities of main-group and closed-shell compounds were typically 4% too high (65 crystals), and static ones under 20 were 4% off (85, mostly measured at room temperature)."}, "notes": ["The indices and the reflectance, at normal incidence, hold well below the gap and above the vibrations, and the polarisability is by Clausius and Mossotti's relation. A single permittivity is a mean over directions, and the single index and the reflectance follow from the mean electronic permittivity. The principal indices are listed lowest first, and the birefringence is their spread.", "Tensors have x along a and y in the plane of a and b, and a Born tensor is that of the atom at its site's listed position, with a row for each direction of the field. An element's sites are numbered in the structure's order.", "The listed frequencies are harmonic, at Γ and transverse, with each degenerate set given once. Stability away from Γ wasn't calculated.", "The static permittivity is for a cell that keeps its shape, so it leaves out any part from a piezoelectric strain.", "The values leave out spin–orbit coupling.", "The remaining notes are on the crystal's structure and ground state.", "The gap in r²SCAN is typically 20 to 30% too narrow, by our tests."], "structure": {"cell": {"a": 5.12, "c": 13.753}, "sites": [["Mg", "3a", 0, 0, 0], ["Ga", "3a", 0, 0, 0.2129], ["Ga", "3a", 0, 0, 0.7105], ["Sn", "3a", 0, 0, 0.5014], ["O", "9b", 0.0378, 0.3553, 0.7733], ["O", "9b", 0.0427, 0.6855, 0.2727]], "relaxed_in": "r²SCAN", "starting_structure": "a calculated one from the Alexandria database"}, "values": {"static_permittivity": 12.6, "electronic_permittivity": 3.85, "ionic_permittivity": 8.73, "refractive_index": 1.96, "principal_refractive_indices": [1.941, 1.974, 1.974], "birefringence": 0.033, "reflectance_below_the_gap": 0.106, "electronic_polarisability_Å3_per_formula_unit": 12.1, "static_permittivity_tensor": [[11.2, 0, 0], [0, 11.2, 0], [0, 0, 15.4]], "electronic_permittivity_tensor": [[3.9, 0, 0], [0, 3.9, 0], [0, 0, 3.77]], "born_charges_e": [{"site": "Mg", "mean": 2.17, "tensor": [[2.16, 0.1, 0], [-0.1, 2.16, 0], [0, 0, 2.18]]}, {"site": "Ga1", "mean": 3.24, "tensor": [[3.4, -0.18, 0], [0.18, 3.4, 0], [0, 0, 2.9]]}, {"site": "Ga2", "mean": 3.37, "tensor": [[3.21, -0.04, 0], [0.04, 3.21, 0], [0, 0, 3.69]]}, {"site": "Sn", "mean": 3.91, "tensor": [[4.01, 0.18, 0], [-0.18, 4.01, 0], [0, 0, 3.72]]}, {"site": "O1", "mean": -2.15, "tensor": [[-2.23, -0.01, 0.28], [0.02, -2.17, -0.37], [0.4, -0.44, -2.05]]}, {"site": "O2", "mean": -2.08, "tensor": [[-2.29, 0.21, -0.1], [0.22, -1.84, 0.23], [-0.1, 0.34, -2.12]]}], "infrared_active_frequencies_cm-1": [162, 204, 230, 244, 285, 290, 330, 355, 366, 431, 435, 479, 507, 549, 551, 627, 659, 676], "permittivity_that_each_adds": [0.01, 0.07, 1.37, 0.4, 0.86, 2.01, 0.32, 0.03, 1.02, 0.61, 0.03, 1.41, 0.35, 0.1, 0.08, 0.0, 0.04, 0.01], "other_optical_frequencies_cm-1": [], "highest_polar_longitudinal_frequency_cm-1": 711}, "ground_state": {"method": "r²SCAN", "program": "dft", "energy_above_hull_meV_per_atom": 59, "magnetic_order": "none"}, "notes_on_the_results": {"notes": ["Of the 8.73 that the ions add to the mean permittivity, 2.01 comes from the vibration at 290 cm⁻¹ (kinetic energy 62% O, 18% Mg and 16% Sn), 1.41 from that at 479 cm⁻¹ (88% O) and 1.37 from that at 230 cm⁻¹ (64% Ga, 20% O and 11% Mg). The polar vibrations' mean frequency, weighted by what each adds and taken over inverse squares, is 311 cm⁻¹.", "The lowest optical vibration's kinetic energy is 64% Ga and 29% Sn, and the highest one's 99% O."]}, "run_times": {"this_property": ["r²SCAN DFPT Γ-point phonons, permittivity and Born charges with their ground state (10 atoms, 98 k-points, further k-points of its own for the field's response): 18 s on 16 vCPUs (Intel Xeon)."]}}